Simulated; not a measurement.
{"formula": "ZnBr2", "space_group": "I4_1/acd", "property": "band gap under pressure", "method": {"name": "r²SCAN+rVV10, from cells of slightly less and more volume with the shape and atoms relaxed, at 0 K", "program": "dft", "known_error": "In our tests of r²SCAN on nine mostly stiff crystals without moments, the gap's dE/d ln V was on average 1.0 eV from the measured one and its dE/dP 7 meV per GPa, though a soft crystal's error per GPa can be many times that."}, "notes": ["The remaining notes are on the crystal's structure and ground state.", "The gap of a halide in r²SCAN+rVV10 is typically 25 to 35% too narrow, by our tests."], "structure": {"origin_choice": 2, "cell": {"a": 11.204, "c": 21.837}, "sites": [["Zn", "32g", 0.1159, 0.1244, 0.3128], ["Br", "16d", 0, 0.25, 0.0042], ["Br", "16e", 0.2429, 0, 0.25], ["Br", "32g", 0.0082, -0.0015, 0.8755]], "relaxed_in": "r²SCAN+rVV10", "starting_structure": "a measured one from the Crystallography Open Database"}, "values": {"gap_slope_with_pressure_meV_per_GPa": -103, "gap_slope_with_log_volume_eV": 1.37, "least_direct_gap_slope_with_log_volume_eV": 1.37, "hydrostatic_bulk_modulus_GPa": 13.3}, "ground_state": {"method": "r²SCAN+rVV10", "program": "dft", "energy_above_hull_meV_per_atom": 0, "band_gap_eV": 3.74, "magnetic_order": "none"}, "notes_on_the_results": {"notes": ["With 2% less and more volume (steps of 0.02 in ln V), and the shape and atoms relaxed, the pressure changes by +0.29 and −0.24 GPa, which is a bulk modulus of 13.3 GPa. Each 1% of volume changes a by 0.49% and c by 0.02%.", "The r²SCAN+rVV10 gap changes by −26 meV when squeezed and by +29 meV when stretched, so dE/d ln V is 1.37 eV and dE/dP is −102.7 meV per GPa.", "The gap stays direct, so the least direct gap has nearly the same slope."]}, "run_times": {"this_property": ["r²SCAN+rVV10 relaxation in a fixed cell, 7 runs (48 atoms, 32 k-points): from 28 s (3 steps) to 53 s (2 steps) on 16 vCPUs (Intel Xeon), summing to 4.5 min.", "r²SCAN+rVV10 single point with band energies, 3 runs (48 atoms, 2×2×2 k-mesh, bands at 10 k-points): 19 to 26 s each on 16 vCPUs (Intel Xeon), summing to 64 s.", "Together these used 90 vCPU-minutes."]}}